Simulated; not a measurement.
{"formula": "TiS2", "space_group": "P6_3/mmc", "property": "infrared spectrum", "method": {"name": "r²SCAN+rVV10, from the harmonic vibrations at Γ and the Born charges, with the response to a field in r²SCAN", "program": "dft", "known_error": "In our tests of r²SCAN on 200 measured infrared and Raman lines of 41 crystals, half of the frequencies were within 1.6% and nine in ten within 7%, soft ones worst, but no intensity was compared with a measurement."}, "notes": ["Only a few kinds of bond are examined in naming a mode's motion, so it may also stretch others.", "The lines are at their harmonic, transverse frequencies, and a negative one is imaginary. Stability away from Γ wasn't calculated. Intensities are areas, averaged over directions and for a mole of the formula as it's written. A relative one has the largest as 100, and is null where symmetry forbids the line. Brackets give the direction of the field that is absorbed. Only the main shares of the kinetic energy are given."], "caution": "The crystal's structure or ground state is in some doubt; see the notes after the results.", "structure": {"cell": {"a": 3.411, "c": 12.595}, "sites": [["Ti", "2a", 0, 0, 0], ["S", "4f", "1/3", "2/3", 0.1115]], "relaxed_in": "r²SCAN+rVV10", "starting_structure": "a calculated one from the Alexandria database"}, "values": {"infrared_active_lines": 2, "strongest_line_cm-1": null}, "ground_state": {"method": "r²SCAN+rVV10", "program": "dft", "energy_above_hull_meV_per_atom": 27, "magnetic_order": "none"}, "notes_on_the_results": {"notes": ["In r²SCAN+rVV10 the gap is only 0.11 eV, under the 0.3 eV that we ask of an infrared spectrum. So the spectrum's numbers are only as calculated, and the instability is unsure too. None but the number of lines counts as a value.", "By symmetry, the optical modes are A1g + E1g + E2g, seen in Raman spectra alone; A2u + E1u, seen in infrared spectra alone; and B1g + 2B2u + 2E2u, seen in neither.", "The Born charges, as means over directions and each element's atoms, are 5.92 for Ti and −2.96 for S. A line's dipole needn't follow from the mean Born charges, since their principal values run from 1.76 to 8.01 for Ti and from −4.00 to −0.88 for S.", "An imaginary frequency means that in r²SCAN+rVV10 the crystal would distort along that vibration. Moving the atoms along the vibration at 24i cm⁻¹ would lower the space group to Cmc2_1 or C222_1, or further, depending on how its components are combined.", "The remaining notes are on the crystal's structure and ground state.", "The crystal lies 27 meV per atom above another structure of this formula, one from the Materials Project in space group P-3m1.", "In r²SCAN+rVV10, a gap as narrow as this crystal's is often half the real one, or less."]}, "run_times": {"this_property": ["r²SCAN+rVV10 finite-difference Γ-point phonons with their ground state (6 atoms, 363 k-points): 16 s on 16 vCPUs (AMD EPYC).", "r²SCAN DFPT permittivity and Born charges with their ground state (6 atoms, 363 k-points, 1,156-point k-mesh for the density and further k-points of its own for the field's response): 35 s on 16 vCPUs (Intel Xeon).", "Together these used 14 vCPU-minutes."]}}